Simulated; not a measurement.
{"what": "The least recoil energy that knocks H off a surface, as in sputtering and in the ion step of plasma atomic layer etching", "surface": "Si(111), with one H on each top Si atom", "kick": "It's given to the H atom, 25° from the outward normal, towards one azimuth that was drawn at random from those with no atom straight ahead.", "series": "Other records change the material, its ending, the modifier, its coverage, the kicked atoms or the angle.", "method": "Born–Oppenheimer molecular dynamics in plane-wave PAW DFT, with r²SCAN in VASP, a cutoff of 400 eV and no dipole correction. It has a shifted 2×2 mesh, Gaussian smearing of 0.08 eV, whose free energy it follows, and the PAW files H and Si.", "search": "The kicked atoms are given one common velocity, and the rest start still, at 0 K. Velocity Verlet moves them on VASP's forces, with no thermostat and a time step that keeps each move under about 0.1 Å. As bonds stretch, the electrons are solved again from spin-polarised starts, and a lower state is taken. A trial near the threshold then goes back to about where that state became the lower. The energy that it still gains is added to the outward motion of the kicked atoms and their ligands. A trial ends once the leading atom has turned back, or has come clear, with whatever it carries, by 2.5 Å more than the covalent radii's sum and at least 4 Å, or by 0.8 Å less once it's over the whole slab and pulled by under 0.2 eV/Å. One that does neither in 1.6 ps or 700 steps, or that nears the slab's next image, counts as not leaving. One that is clear counts as leaving if it has energy to spare. That is its kinetic energy along the normal, less the binding that remains and the numerical drift of the total energy, of which a hot molecule, or one with atoms that weren't kicked, is charged only its rise's share. The binding comes from the slab and the fragment calculated apart, each neutral and as it stands. Kicks are tried until one that takes it off and one that doesn't lie within 6%. That assumes that a stronger kick never does less, which can fail where the atom runs into others or can take them with it. Where that seemed likely, a weaker kick was tried too.", "limits": "This is one site and one direction, and counts only the first flight. What leaves is taken to be neutral, and the electrons stay in their lowest state that was found. Their total spin is free to change, which a real flight may be too quick for, and would then cost more. There are no vibrations, which would spread the threshold, and no spin–orbit coupling, which would lower it for a heavy open-shell atom. It isn't the ion energy at which sputtering begins, since an ion passes on only part of its energy, and that has to be turned outwards.", "check_against_measurements": "Three thresholds in r²SCAN were checked against electron-beam damage. A threshold's largest part is the energy to free an atom, which was checked by 24 elements' cohesive energies, without zero-point or spin–orbit terms. In r²SCAN those are a mean of 0.36 eV (6%) off, and the differences between elements 0.51 eV (25%), of which 94% have the right sign. The three thresholds meet the marks that were set beforehand, but those differences miss theirs, of 20%, so a comparison between elemental solids is rough. Its bonds to other elements weren't checked.", "slab": "H₁₈Si₅₄, over 115 Å². The slab was cut from the bulk crystal, with 3 bilayers and an H-capped back. The lowest bilayer and its H are held. Its lattice is r²SCAN+rVV10's, from our DFT code. Its free atoms were relaxed in r²SCAN in VASP, to a largest force of 0.03 eV/Å.", "threshold_in_r²SCAN": {"eV": 3.69, "between_eV": [3.683, 3.886], "found": "where the spare energy vanishes, by interpolation", "the_H_leaves_just_above_it_as": "H", "ratio_to_the_frozen_removal_energy": 1.05}, "the_kicked_atoms": {"about": "In r²SCAN, before the kick. Bonds are judged by distance, up to 1.25 times the covalent radii's sum, but none is counted between a compound's cations, and only one for an H on a non-metal. Bader's charges scatter by about 0.1 e between like atoms, and divide a bond between the host's own atoms unreliably.", "kicked_mass_Da": 1.0, "depth_of_the_H_under_the_highest_atom_Å": 0.0, "bonds_to_the_rest_Å": {"H–Si": [1.5]}, "Bader_charges_e": {"the_kicked_H": -0.61, "mean_of_the_atoms_that_hold_it": {"Si": 0.66}}, "the_slab's_gap_on_these_k_points_eV": 1.46}, "frozen_removal_energy": {"about": "The energy to take the kicked atoms far away with every atom frozen, theirs and the slab's, as single points on the r²SCAN structure. The slab and the free atoms are each neutral, and each the lowest that a few starting spins led to. The other methods start from r²SCAN's electronic states, and only rVV10 has long-range dispersion. Nothing relaxes, so it's more than a desorption energy.", "eV": {"r²SCAN": 3.51, "r²SCAN+rVV10": 3.52, "PBEsol": 3.51, "RPBE": 3.36, "HSE06": 3.5}, "the_methods": "agree that it costs energy", "spread_eV": 0.16, "spread_%_of_r²SCAN's": 4.6, "moments_in_r²SCAN_μB": {"free H": 1, "the slab that is left": 1.0}}, "trials_in_r²SCAN": [{"kick_eV": 3.683, "outcome": "H comes clear, but would fall back", "after_fs": 94, "steps_calculated": 70, "highest_rise_Å": 3.0, "kinetic_energy_along_the_normal_eV": 0.0, "binding_that_remains_eV": 0.01, "spare_eV": 0.0, "gained_by_changes_of_spin_state_eV": 0.01, "drift_of_the_total_energy_%_of_the_kick": -0.1}, {"kick_eV": 3.886, "outcome": "H leaves", "after_fs": 37, "steps_calculated": 51, "highest_rise_Å": 3.0, "kinetic_energy_along_the_normal_eV": 0.13, "binding_that_remains_eV": 0.01, "spare_eV": 0.12, "gained_by_changes_of_spin_state_eV": 0.02, "drift_of_the_total_energy_%_of_the_kick": 0.0}, {"kick_eV": 4.233, "outcome": "H leaves", "after_fs": 14, "steps_calculated": 32, "highest_rise_Å": 1.99, "kinetic_energy_along_the_normal_eV": 0.45, "binding_that_remains_eV": 0.1, "spare_eV": 0.35, "gained_by_changes_of_spin_state_eV": 0.02, "drift_of_the_total_energy_%_of_the_kick": 0.1}, {"kick_eV": 5.747, "outcome": "H leaves", "after_fs": 9, "steps_calculated": 30, "highest_rise_Å": 2.02, "kinetic_energy_along_the_normal_eV": 1.66, "binding_that_remains_eV": 0.1, "spare_eV": 1.55, "gained_by_changes_of_spin_state_eV": 0.03, "drift_of_the_total_energy_%_of_the_kick": 0.1}], "the_slowest_flight_that_left": {"about": "In r²SCAN, after the kick of 3.886 eV. The rise, the kinetic energy and the pull are along the normal, for the centre of mass of the kicked atoms with any ligands that hung on them, less any that have broken away. Their moment is that within the PAW spheres, which hold only part of it.", "columns": ["fs", "rise_Å", "kinetic_energy_eV", "the_cell's_potential_energy_eV", "pull_back_eV_per_Å", "moment_μB"], "rows": [[2.46, 0.56, 1.99, 1.29, 2.87, 0.0], [5.24, 1.0, 0.85, 2.58, 2.18, 0.0], [10.72, 1.54, 0.32, 3.24, 0.51, 0.34], [18.07, 2.03, 0.18, 3.45, 0.14, 0.37], [27.63, 2.55, 0.14, 3.52, 0.04, 0.38]], "hardest_pull_eV_per_Å": 2.88, "at_a_rise_of_Å": 0.48, "as_H_comes_clear": {"angle_from_the_normal_deg": 52, "kinetic_energy_of_its_sideways_motion_eV": 0.21, "kinetic_energy_of_the_slab_eV": 0.02, "largest_move_of_an_atom_of_the_slab_Å": 0.09}}, "least_energy_of_a_particle_that_could_give_the_kick": {"about": "By the kinematics of one elastic head-on collision, from the r²SCAN threshold. They hold only for one direct hit from behind the atom, as by an electron that has crossed a thin foil, and aren't thresholds for a plasma's ions.", "an_ion_eV": {"He": 5.73, "Ne": 20.3, "Ar": 38.4, "Kr": 78.5, "Xe": 122.0}, "an_electron_keV": 1.69}, "tests_of_the_method": {"The frozen removal energy in r²SCAN on a Γ-centred 3×3 mesh": {"eV": 3.51, "difference_eV": 0.0, "difference_%": 0.0}}, "structure": {"about": "In Å, with atoms counted from 0.", "cell": [[11.531, 0.0, 0.0], [-5.766, 9.986, 0.0], [0.0, 0.0, 24.0]], "symbols": ["Si", "Si", "Si", "Si", "Si", "Si", "Si", "Si", "Si", "Si", "Si", "Si", "Si", "Si", "Si", "Si", "Si", "Si", "Si", "Si", "Si", "Si", "Si", "Si", "Si", "Si", "Si", "Si", "Si", "Si", "Si", "Si", "Si", "Si", "Si", "Si", "Si", "Si", "Si", "Si", "Si", "Si", "Si", "Si", "Si", "Si", "Si", "Si", "Si", "Si", "Si", "Si", "Si", "Si", "H", "H", "H", "H", "H", "H", "H", "H", "H", "H", "H", "H", "H", "H", "H", "H", "H", "H"], "positions": [[1.922, 7.767, 3.496], [5.766, 1.11, 3.496], [3.844, 4.438, 3.496], [5.766, 7.767, 3.496], [9.609, 1.11, 3.496], [7.687, 4.438, 3.496], [-1.922, 7.767, 3.496], [1.922, 1.11, 3.496], [0.0, 4.438, 3.496], [0.0, 6.658, 4.28], [3.844, 0.0, 4.28], [1.922, 3.329, 4.28], [3.844, 6.658, 4.28], [7.687, 0.0, 4.28], [5.766, 3.329, 4.28], [-3.844, 6.658, 4.28], [0.0, 0.0, 4.28], [-1.922, 3.329, 4.28], [3.843, 6.658, 6.629], [7.687, 0.0, 6.629], [5.765, 3.329, 6.629], [-3.844, 6.657, 6.629], [-5.766, 9.986, 6.629], [-1.922, 3.329, 6.629], [0.0, 6.657, 6.629], [3.844, 0.0, 6.629], [1.922, 3.329, 6.629], [1.922, 5.548, 7.415], [0.0, 8.876, 7.415], [3.844, 2.219, 7.416], [5.765, 5.548, 7.415], [3.843, 8.877, 7.416], [7.687, 2.219, 7.415], [-1.922, 5.548, 7.416], [-3.844, 8.877, 7.415], [0.0, 2.219, 7.415], [5.765, 5.548, 9.766], [3.844, 8.877, 9.767], [7.687, 2.219, 9.766], [-1.922, 5.548, 9.767], [-3.844, 8.877, 9.766], [0.0, 2.219, 9.766], [1.922, 5.548, 9.767], [0.0, 8.876, 9.766], [3.844, 2.219, 9.767], [3.844, 4.438, 10.528], [1.922, 7.767, 10.528], [5.765, 1.109, 10.528], [7.686, 4.438, 10.528], [5.765, 7.767, 10.528], [9.609, 1.11, 10.528], [0.0, 4.438, 10.528], [-1.922, 7.767, 10.528], [1.921, 1.11, 10.528], [1.922, 7.767, 2.0], [5.766, 1.11, 2.0], [3.844, 4.438, 2.0], [5.766, 7.767, 2.0], [9.609, 1.11, 2.0], [7.687, 4.438, 2.0], [-1.922, 7.767, 2.0], [1.922, 1.11, 2.0], [0.0, 4.438, 2.0], [3.844, 4.439, 12.024], [1.921, 7.767, 12.024], [5.766, 1.108, 12.023], [7.685, 4.438, 12.023], [5.766, 7.766, 12.023], [9.609, 1.11, 12.024], [0.0, 4.437, 12.024], [-1.922, 7.768, 12.024], [1.921, 1.11, 12.024]], "held_atoms": [0, 1, 2, 3, 4, 5, 6, 7, 8, 9, 10, 11, 12, 13, 14, 15, 16, 17, 54, 55, 56, 57, 58, 59, 60, 61, 62], "kicked_atoms": [63], "direction_of_the_kick": [-0.422, 0.025, 0.906], "moves_of_over_0.2_Å_by_the_end_of_the_trial_at_3.886_eV": {"H 63": [-2.69, 0.15, 3.0]}}, "run_times": ["r²SCAN relaxation in VASP (72 atoms): 165 s on 32 vCPUs (AMD EPYC).", "single point in VASP (r²SCAN), 8 runs (71 to 72 atoms): 54 to 457 s each on 32 vCPUs (AMD EPYC, Intel Xeon).", "single points of a free atom or molecule in VASP, in several spin states (r²SCAN) (1 atoms): 19 s on 16 vCPUs (Intel Xeon).", "a leg of a r²SCAN trajectory in VASP, 4 runs (72 atoms): 1,781 to 4,069 s each on 32 vCPUs (AMD EPYC, Intel Xeon).", "single points in VASP (r²SCAN, r²SCAN+rVV10, PBEsol, RPBE), 2 runs (71 to 72 atoms): 123 to 194 s each on 32 vCPUs (AMD EPYC, Intel Xeon).", "single points of a free atom or molecule in VASP, in several spin states (r²SCAN, r²SCAN+rVV10, PBEsol, RPBE) (1 atoms): 44 s on 16 vCPUs (Intel Xeon).", "r²SCAN single point in VASP, with Bader's charges by critic2 (72 atoms): 97 s on 32 vCPUs (AMD EPYC).", "single points in VASP (r²SCAN, HSE06), 2 runs (71 to 72 atoms): 644 to 968 s each on 32 vCPUs (AMD EPYC).", "single points of a free atom or molecule in VASP, in several spin states (r²SCAN, HSE06) (1 atoms): 64 s on 16 vCPUs (AMD EPYC)."]}